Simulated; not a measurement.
{"film": "amorphous In–Ga–Zn oxide (In:Ga:Zn = 2:1:3)", "defect": "one added H", "method": "Plane-wave PAW DFT in VASP 6.6.1, with the potentials In_d, Ga_d_GW, Zn, O and H, at 450 eV, in a periodic amorphous cell of about 72 metal atoms, made self-consistent at the one k-point (¼, ¼, ¼). Each run begins with a rough one in PBEsol, which in a charged cell gives a BRMIX warning, as it starts from neutral atoms. Every run is a single point at a structure that r²SCAN relaxed in our DFT code, in a cell that a learned potential had quenched. A defect's structure is a minimum from a search about one site. It needn't be the lowest there, nor its charge the stable one. The cell has one defect for about 100 O, and a uniform background cancels any charge. Its O are matched to the perfect film's by the least movement, which also names any vacant site, and a distance from the defect is from the nearest of that site and its H. r²SCAN and LAK are meta-GGAs, and HSE06 is a screened hybrid. A quadrupole coupling, as NMR sees it, is C_Q = eQV_zz/h, where V_zz is the largest principal value in size of the electric field gradient at the nucleus, with the atoms at rest and no spin. η is that tensor's asymmetry, from 0 to 1, and near 1 the sign of C_Q means little. Q is 2.85783 for ²H, −25.58 for ¹⁷O, 772 for ¹¹⁵In, 107 for ⁷¹Ga and 122 for ⁶⁷Zn, in mb (Pyykkö, Mol. Phys. 116, 1328, 2018), the last good to 8%. The cores are frozen, so their polarisation is left out. The atoms described are any H, any hydroxyl's O, the nearest metal to any H on metal and, where electrons are trapped, the nearby metal or pair of metals whose spheres gain most s electrons in r²SCAN. Beside an H, those must also match the metals that hold the electrons in our DFT code. If that leaves no O or no metal, the most changed one is added, which is that within 4 Å whose 1s level the defect moves most, up or down. In, Ga and Zn count as bonded to O within 2.65, 2.35 and 2.5 Å, and to H within 2.45, 2.2 and 2.25, and H to O within 1.3.", "film's_making": "The film is modelled by 7 cubic, periodic and stoichiometric cells of 162 atoms, with no surface and no hydrogen of their own. A learned potential cooled each from a melt, at 10 K/ps from 1,900 to 700 K, at no pressure. 3 more of this film's cells were dropped for beginning to crystallise. r²SCAN relaxed the cells to zero pressure, though a cube keeps a shear stress of about 1 GPa, and aged them: it put a vacancy (neutral, and +2) or a proton at each O, or a hydride beside each metal atom, relaxed, undid that and relaxed again, and kept any form that was over 0.04 eV lower with no O–O or metal–metal bond. A wider search can still find lower ones. A sputtered or ALD film isn't made so, and its structure may differ.", "known_errors": "Against PySCF's r²SCAN with all electrons in 11 small molecules, the gradients at In, Ga and Zn were on average 10 to 12% too small with the usual potentials, and 2 to 4% with semicore ones, which free the next s and p shells. With either they were about 4% too small at O, and 3% too large at H. In four cells of amorphous InGaZnO₄, semicore potentials raised In's by 10%, Ga's by 9% and Zn's by 4%. No value here is corrected for that. In five defects' cells with the usual potentials, a cutoff of 600 eV or four k-points moved an element's in r²SCAN by under 1% on average. No larger cell was tried, and no second code has repeated a film.", "lab_check": "Against seven measured couplings of Zn, Ga and O in crystalline oxides and hydroxides, r²SCAN's median miss was 20%, which misses our bar of 15%, LAK's 20% and HSE06's 18%. r²SCAN's were 20 to 26% too small at three Ga, 43% at the one Zn, and up to 17% too large at three O. With semicore potentials, which we tried afterwards, its median miss was 18%. We found none at In or H, or in a film.", "series": "Quadrupole couplings: added H atoms in amorphous In–Ga–Zn oxide (In:Ga:Zn = 2:1:3)", "cell": {"name": "cell 1, site 112", "atoms_with_no_defect": "In24 Ga12 Zn36 O90", "side_Å": 12.56, "film's_density_g/cm³": 6.06}, "charge": "−1", "hydrogen_is": "a hydroxyl", "atoms_within_4_Å_of_the_defect_or_described_below,_by_their_numbers_in_this_cell,_xyz_in_Å": "H 162: 0.00 0.00 0.00; O 114: 0.57 0.44 0.71; O 100: -1.14 -0.01 -1.02; Zn 54: -0.35 2.18 0.88; O 80: -1.10 -1.53 1.70; Ga 30: -0.72 1.56 -1.87; In 11: 2.54 0.80 -0.14; In 21: 0.93 -0.95 2.39; In 3: -2.60 -0.40 0.77; O 155: 1.19 -2.34 0.81; O 126: 2.42 -0.87 -1.37; Ga 29: -0.53 -2.93 0.39; O 145: 0.16 2.88 -0.90; O 112: -2.27 1.86 0.94; O 110: -1.55 -2.70 -1.14; O 113: 0.46 1.17 -3.26; O 107: 2.85 0.10 2.02; In 10: -2.36 -1.07 -2.47; O 149: 0.89 2.85 2.18; O 142: -0.43 -1.63 -3.40; In 0: 1.65 -0.98 -3.34; O 157: 0.28 0.57 3.86; O 158: -2.38 2.31 -2.10; O 98: -3.76 -0.69 -0.92; In 12: 2.47 -3.03 -0.65; In 22: 2.80 3.38 -1.24", "about_this_form": ["Its H is bonded as at charge +1, and metals nearby trap the two further electrons. Except in Ga-rich films with no In, such forms nearly always lie over their site's form at +1 in HSE06, even with the Fermi level at the conduction edge.", "The film doesn't go back once this defect is undone, so its changes include a lasting rearrangement."], "nuclei": [{"nucleus": "²H of atom 162", "is": "a hydroxyl's H", "neighbours_(and_how_many_O_each_metal_has)": "nearest O at 1.012 and 1.53 Å; its O has Zn at 1.98 Å (4 O), In at 2.17 Å (4 O), In at 2.21 Å (6 O)", "C_Q_MHz": {"r²SCAN": 0.162, "LAK": 0.157, "HSE06": 0.162}, "η": {"r²SCAN": 0.04, "LAK": 0.04, "HSE06": 0.04}}, {"nucleus": "¹⁷O of atom 114", "is": "a hydroxyl's O", "neighbours_(and_how_many_O_each_metal_has)": "Zn at 1.98 Å (4 O), In at 2.17 Å (4 O), In at 2.21 Å (6 O); H at 1.012 Å", "from_the_defect_Å": 1.01, "in_the_perfect_film": "In at 2.06 Å (5 O), In at 2.09 Å (6 O), In at 2.18 Å (6 O), Zn at 2.43 Å (5 O)", "moved_from_there_Å": 2.78, "in_the_perfect_film_in_r²SCAN": {"C_Q_MHz": 5.2, "η": 0.36}, "C_Q_MHz": {"r²SCAN": -3.19, "LAK": -3.55, "HSE06": -3.19}, "η": {"r²SCAN": 0.38, "LAK": 0.35, "HSE06": 0.35}}, {"nucleus": "¹¹⁵In of atom 22", "is": "a metal with a share of the trapped electrons", "neighbours": "O at 2.13, 2.14 and 2.25 Å; nearest metal In at 2.82 Å", "from_the_defect_Å": 4.56, "in_the_perfect_film": "O at 2.06, 2.13, 2.13, 2.21 and 2.27 Å; nearest metal Zn at 3.11 Å", "moved_from_there_Å": 0.25, "s_electrons_gained_in_r²SCAN": 0.13, "in_the_perfect_film_in_r²SCAN": {"C_Q_MHz": -232, "η": 0.57}, "C_Q_MHz": {"r²SCAN": -289, "LAK": -302, "HSE06": -306}, "η": {"r²SCAN": 0.94, "LAK": 0.88, "HSE06": 0.94}}, {"nucleus": "¹¹⁵In of atom 11", "is": "a metal with a share of the trapped electrons", "neighbours": "O at 2.08, 2.17, 2.21 and 2.29 Å; nearest metal In at 2.82 Å", "from_the_defect_Å": 2.67, "in_the_perfect_film": "O at 2.07, 2.09, 2.17, 2.18, 2.34 and 2.36 Å; nearest metal Zn at 3.14 Å", "moved_from_there_Å": 0.75, "s_electrons_gained_in_r²SCAN": 0.12, "in_the_perfect_film_in_r²SCAN": {"C_Q_MHz": -221, "η": 0.38}, "C_Q_MHz": {"r²SCAN": -224, "LAK": -241, "HSE06": -236}, "η": {"r²SCAN": 0.88, "LAK": 0.79, "HSE06": 0.87}}], "other_atoms_within_4_Å": {"columns": "the atom (and its neighbours), its distance from the defect in Å, C_Q in MHz in the perfect film in r²SCAN, the same here in r²SCAN, LAK and HSE06, and η here in r²SCAN", "rows": ["O 100 (In2Ga, was InGaZn) 1.53 2.87 3.85 3.57 4.02 0.78", "Zn 54 (4 O, was 3 O) 2.38 53.8 -12.8 -13.1 -13.4 0.66", "O 80 (In2Ga2) 2.54 1.37 1.83 1.79 1.87 0.63", "Ga 30 (4 O) 2.54 -5.2 14.8 14.9 15.2 0.24", "In 21 (6 O) 2.74 -177 117 114 124 0.75", "In 3 (6 O) 2.74 226 -207 -206 -217 0.61", "O 155 (In2GaZn, was In3Ga) 2.75 2.57 4.08 3.84 4.27 0.15", "O 126 (In3Zn) 2.91 3.04 2.88 2.69 3.07 0.07", "Ga 29 (5 O) 3.00 18.9 -15.3 -15.5 -16.0 0.50", "O 145 (GaZn2, was InGaZn) 3.02 4.41 -1.61 -1.56 -1.70 0.55", "O 112 (In2GaZn) 3.08 -2.44 -2.23 -2.13 -2.23 0.32", "O 110 (InGa2Zn, was In2GaZn) 3.31 -3.31 4.19 4.08 4.25 0.42", "O 113 (In3Ga) 3.50 -3.19 2.88 2.68 3.04 0.93", "O 107 (In4) 3.50 -1.60 2.60 2.49 2.71 0.82", "In 10 (6 O, was 5 O) 3.57 176 -72 -71 -76 0.65", "O 149 (InZn3) 3.70 2.28 -2.97 -2.88 -3.07 0.73", "O 142 (In2GaZn) 3.79 -2.66 -1.80 -1.71 -1.96 0.68", "In 0 (6 O) 3.85 -158 183 181 194 0.90", "O 157 (In2Zn2) 3.91 3.04 -2.83 -2.73 -2.90 0.91", "O 158 (In2Ga) 3.92 -5.09 4.68 4.36 4.91 0.71", "O 98 (In2Ga) 3.94 4.20 4.78 4.42 5.04 0.08", "In 12 (7 O, was 6 O) 3.96 -192 -250 -251 -262 0.43"]}, "run_times": ["r²SCAN ground state, with core levels and field gradients, in VASP, 2 runs (162 to 163 atoms): 709 to 914 s each on 16 vCPUs (AMD EPYC).", "LAK ground state, with core levels and field gradients, in VASP (163 atoms): 588 s on 16 vCPUs (Intel Xeon).", "HSE06 ground state, with core levels and field gradients, in VASP (163 atoms): 2,525 s on 16 vCPUs (Intel Xeon)."]}